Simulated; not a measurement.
{"formula": "ErS2", "space_group": "P2_1/c", "property": "relaxed structure and formation energy", "method": {"name": "r²SCAN", "program": "our DFT code", "known_error": "On compounds of trivalent lanthanides with 4f in the core in our tests, it missed measured volumes by 1.5% and five formation enthalpies by 0.1 eV per atom on average. Its competing phases and elements may have used one too. Put on one zero, their energies agreed within 0.13 meV per atom in nine of ten, but about one magnetic run in fifty ended in another state."}, "notes": ["A learned potential took the relaxation's first steps, and DFT finished it. No distortion of lower symmetry was looked for, except any that an order of spins or orbitals brings, so the crystal may be unstable against one.", "The hull is built from a list of measured and predicted phases of these elements, in the same method. Most of those were relaxed by a learned potential and then loosely by DFT, which in a few left the potential's cell as it was.", "A label such as S1 counts that element's sites, in the structure's order.", "The formation energy is relative to hcp Er (taken without spin, though weak 5d moments would lower that metal by about 20 meV per atom in r²SCAN with 4f frozen) and orthorhombic S₈.", "A real form can lie above another if it is made at high pressure or temperature. DFT can also misrank two forms, as r²SCAN puts rutile above anatase, and hcp Co above bcc.", "Er is calculated as trivalent, with its 4f electrons held in the core, so their moment and levels are left out. Its PAW file is pslibrary's, regenerated with an added f projector that was set by agreement with VASP.", "Holding 4f in the core leaves false steps in formation energy from one lanthanide to the next. The energy above the hull mostly cancels these steps. A frozen 4f shell overstates the lanthanides' contraction. In our r²SCAN tests against measured cells, insulators' volumes were typically 2% too large with Pr or Nd and 1 to 2% too small with Dy to Tm, against 0.5% too large with Y, La or Lu."], "caution": "Some of these results are doubtful; see the notes after them.", "structure": {"cell": {"a": 7.81, "b": 3.86, "c": 7.78, "beta": 90.14}, "sites": [["Er", "4e", 0.2251, 0.2115, 0.3707], ["S", "4e", 0.1308, 0.7379, 0.1257], ["S", "4e", 0.4964, 0.6629, 0.3883]], "relaxed_in": "r²SCAN", "before_relaxation": {"source": "a calculated one from the Materials Project", "space_group": "P2_1/c", "cell": {"a": 7.809, "b": 3.858, "c": 7.79, "beta": 90.24}, "sites": [["Er", "4e", 0.2247, 0.2105, 0.3709], ["S", "4e", 0.1308, 0.7377, 0.1259], ["S", "4e", 0.4959, 0.6611, 0.3886]]}}, "values": {"formation_energy_eV_per_atom": -1.977, "energy_above_hull_meV_per_atom": 29, "band_gap_eV": 0.67, "gap_is_direct": false, "least_direct_gap_eV": 1.53, "density_g_per_cm3": 6.55, "volume_Å3_per_atom": 19.54, "magnetic_order_without_4f_moments": "none", "dimensions_of_bonding": 3, "is_polar": false, "nearest_neighbours_Å": {"S–S": 2.15, "Er–S": 2.74}, "neighbours": {"Er": "9 S at 2.74 to 3.00 Å", "S1": "5 Er at 2.74 to 3.00 Å", "S2": "1 S at 2.15 Å and 4 Er at 2.75 to 3.00 Å"}, "shortest_distances_of_other_pairs_Å": {"Er–Er": 3.86}, "lowest_mixture_of_other_formulas": [{"formula": "Er2S3", "space_group": "Ia-3", "share_of_atoms": 0.833, "formation_energy_eV_per_atom": -2.407, "structure_is_by_analogy": true}, {"formula": "S", "share_of_atoms": 0.167}], "energy_above_that_mixture_meV_per_atom": 29}, "notes_on_the_results": {"notes": ["With a gap as narrow as this crystal's, r²SCAN can put the wrong valley lowest, as it does in Ge.", "Through its 9 S, Er shares faces with 4 Er, edges with 8 Er, and corners with 4 Er.", "Another structure of this formula, one from OQMD in space group C2/m, lies 21 meV per atom below the crystal. That structure has a formation energy of −1.998 eV per atom and 22.2 Å³ per atom, and is listed with 6 atoms in its primitive cell. On its own mesh of k-points, that structure's gap is 2.2 eV in r²SCAN.", "The Er₂S₃ in the mixture lies 11 meV per atom below a measured form, which is in space group P2_1/m (COD 1526828).", "The relaxed crystal is itself among the listed phases, one from the Materials Project, and the Materials Project or the COD lists a sample in its space group.", "No moments survive from a start with parallel spins.", "The band gap is indirect, from the zone-boundary point k = (0.5, 0.5, −0.5) to Γ. The least direct gap lies at Γ. Here k is in the reciprocal axes of the conventional cell.", "At its size, the gap in r²SCAN is typically 20 to 40% too narrow, by our tests, and can be under half the real one."]}, "run_times": {"relaxation_and_ground_state": ["Our DFT code, r²SCAN single point, 3 runs (12 atoms): from 14 s (48 k-points, spin-polarised) to 31 s (192 k-points) on 4 vCPUs (AMD EPYC), summing to 71 s.", "Our DFT code, r²SCAN relaxation (12 atoms, 80 k-points, 6 steps): 7 s on 16 vCPUs (AMD EPYC).", "Our DFT code, r²SCAN single point with band energies (12 atoms, 90 k-points, bands at 167 k-points): 10 s on 16 vCPUs (AMD EPYC).", "Our DFT code, r²SCAN single point with band energies, 3 runs (12 atoms, 90 k-points): from 12 s (bands at 10 k-points) to 14 s (bands at 6 k-points) on 4 vCPUs (AMD EPYC), summing to 39 s.", "Together these used 12 vCPU-minutes."]}}